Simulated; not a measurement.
{"formula": "InSbSe3", "space_group": "Pnma", "property": "lattice thermal conductivity", "of": {"temperature_K": 300}, "method": {"name": "the phonons' Boltzmann equation with three-phonon, four-phonon and isotope scattering, and wave-like tunnelling between branches, on forces from r²SCAN+rVV10", "program": "The DFT code, phono3py 4.13 and FourPhonon 1.3, with our own scripts for the force constants", "known_error": "Our test against measurement left out runs that failed such a check."}, "notes": ["The crystal is taken as perfectly ordered, and any mixing of its elements on one kind of site, as in a solid solution, would usually lower the conductivity, and greatly if their masses differ widely.", "An element's sites are numbered in the order in which the structure lists them.", "Wavevectors q are in the reciprocal axes of the conventional cell.", "The values leave out spin–orbit coupling.", "The remaining notes are on the crystal's structure and ground state.", "The gap in r²SCAN+rVV10 is typically 20 to 30% too narrow, by our tests."], "caution": "Some of these results are doubtful; see the notes after them.", "values": {"conductivity_W_per_m_K": null}, "structure": {"cell": {"a": 9.744, "b": 4, "c": 13.904}, "sites": [["In", "4c", 0.1481, 0.25, 0.0454], ["Sb", "4c", 0.0288, 0.25, 0.6429], ["Se", "4c", 0.0048, 0.25, 0.8811], ["Se", "4c", 0.161, 0.25, 0.4771], ["Se", "4c", 0.3065, 0.25, 0.2069]], "relaxed_in": "r²SCAN+rVV10", "starting_structure": "a calculated one from the Materials Project"}, "ground_state": {"method": "r²SCAN+rVV10", "program": "dft", "energy_above_hull_meV_per_atom": 0, "magnetic_order": "none"}, "notes_on_the_results": {"notes": ["The conductivity isn't settled, since much of the heat would pass by tunnelling between modes, which this method overestimates in a crystal of weakly bound layers, chains or molecules.", "The solution itself came to 0.82 W/(m K), as a mean over directions. That and the figures below may be far off, and count as no values. The force constants were fitted to the forces in 70 randomly displaced supercells, with Born charges found by perturbation theory with r²SCAN.", "By direction, the solution came to 0.63 W/(m K) along a, 1.38 along b and 0.47 along c. The lowest isn't settled, since much of it is tunnelling between modes, which this method overestimates across weakly bound layers or chains. The middle principal value, 0.63, may be too high, since 29% of it is tunnelling between modes, which this method overestimates across weakly bound chains or molecules.", "The heat capacity is 1.48 MJ/(m³ K). In displacements as large as classical thermal motion's, the cubic forces are 19% of the harmonic ones. The strongest bonds set that figure, which says little of a loosely held atom. Over all the modes, most of which carry little heat, the phonons' widths are on average 4.7% of their frequencies. Four-phonon collisions make 10% of the scattering of those that carry the heat.", "Half of the heat is carried by phonons below 25 cm⁻¹, and nine tenths below 88, in a spectrum that reaches 222. Half is carried by free paths of over 11 nm, in modes that hold 1.0% of the heat capacity. Half is carried by phonons that are faster than 1.4 km/s, and half by those that live longer than 7.9 ps. These medians follow whichever modes still carry the heat, so more scattering can raise them.", "By frequency, in steps of 20 cm⁻¹ from zero, the shares of the heat are 38, 28, 8, 14, 4, 2, 1 and 2%, with 4% above 160. By branch, counted from the lowest at each wavevector, the first 6 carry 22, 20, 13, 6, 5 and 2%, and the other 54 together 32%.", "These are the 8 modes with the largest shares of the heat on this mesh of 375 wavevectors, each with its number of equivalent wavevectors, its frequency, speed and lifetime, and their joint share: branch 2 at q = (0, 0, 1/5), ×2, 8 cm⁻¹, 1.6 km/s, 170 ps, 3.9%; branch 3 at q = (1/5, 0, 0), ×2, 18 cm⁻¹, 2.3 km/s, 36 ps, 2.9%; branch 1 at q = (0, 1/15, 0), ×2, 10 cm⁻¹, 1.8 km/s, 77 ps, 2.8%; branch 1 at q = (1/5, 1/15, 1/5), ×8, 14 cm⁻¹, 1.5 km/s, 27 ps, 2.3%; branch 3 at q = (0, 1/15, 0), ×2, 19 cm⁻¹, 3.3 km/s, 16 ps, 2.0%; branch 2 at q = (1/5, 1/15, 0), ×4, 13 cm⁻¹, 1.5 km/s, 37 ps, 1.9%; branch 4 at q = (1/5, 0, 1/5), ×4, 22 cm⁻¹, 2.0 km/s, 20 ps, 1.8%; branch 2 at q = (1/5, 1/15, 1/5), ×8, 16 cm⁻¹, 1.5 km/s, 21 ps, 1.7%. The modes nearest Γ also stand for the longer waves that the mesh misses, so their shares, and those of the lowest frequencies, depend on the mesh.", "It would be 9% higher without four-phonon scattering, 1% higher with one isotope of each element, and 1% lower by relaxation times, which treat every collision as resisting the flow. Tunnelling between modes gives 23% of it, or 0.19 W/(m K), which is left out of the shares of the heat above. Our own correction for the longest sound waves, which phono3py's mesh samples poorly, gives 10% of the conductivity. In grains of 100 nm, whose walls scatter every phonon, it is 0.69 W/(m K), or 84% as much. Of the heat in those grains, tunnelling aside, half is carried below 31 cm⁻¹ and nine tenths below 107, and the lowest three branches carry 45%. Tunnelling isn't calculated again for the mean values without four-phonon scattering, with one isotope of each element and in grains, but is held at 0.19 W/(m K).", "By the fitted force constants, the lowest optical mode at Γ is 20 cm⁻¹, moving the atoms mostly along a, with 49% of its kinetic energy on Se (20% on Se3 and 15% on Se2), 29% on Sb and 22% on In; and the lowest mode of the waves that double the cell, at q = (0, 0, 1/2), is 14 cm⁻¹, moving the atoms mostly along a, with 50% of its kinetic energy on Se (17% on Se3 and 17% on Se2), 26% on Sb and 24% on In. Under 40 cm⁻¹ the fit can be off by tens of cm⁻¹, and can hide a weak instability.", "At 300 K its phonons are strongly damped. Heat then also shifts their frequencies, which is left out, and can change the value by a third or more.", "A separate calculation of its harmonic spectrum, by frozen waves, found no imaginary mode at its own wavevectors."]}, "run_times": {"this_property": ["Drawing of randomly displaced supercells: 1 s on 4 vCPUs (Intel Xeon).", "r²SCAN+rVV10 single point, 74 runs: from 16 s (80 atoms, 2 k-points) to 1.7 min (100 atoms, 12 k-points) on 16 vCPUs (AMD EPYC), summing to 50 min.", "r²SCAN DFPT permittivity and Born charges with their ground state (20 atoms, 48 k-points, further k-points of its own for the field's response): 12 min on 4 vCPUs (Intel Xeon 6975P-C).", "phono3py and FourPhonon, phonon Boltzmann transport with three-phonon scattering and randomly sampled four-phonon processes, after a fit of force constants to given forces (20 atoms, 375 three-phonon q-points): 4.8 min on 16 vCPUs (AMD EPYC).", "Together these used 15 vCPU-hours."]}}